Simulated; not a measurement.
{"formula": "K2PuAs2O6", "space_group": "C2/m", "property": "magnetic ground state among collinear orders", "method": {"name": "r²SCAN", "program": "dft", "known_error": "On compounds of Ce, Yb and the actinides in our tests, it told rightly whether a magnet has a net moment or is an antiferromagnet in 29 of 41, and gave moments to 30 of 43 that have no magnetic order."}, "notes": ["The moments are spins alone, and a site's is that within a sphere whose radius is about 0.4 of its atom's shortest bond.", "The values with spin–orbit coupling rest on a further run, with no atom moved and the spins started along c. All the others leave it out. A small change in an actinide's spin doesn't show that the coupling matters little.", "A partly filled 5f shell has several states in r²SCAN, and a calculation can end in one that is up to 0.1 eV per atom above the lowest, with another gap and another ranking of the magnetic orders.", "The moments on plutonium are the spins alone, without the orbital moment, which opposes the spin and is usually as large or larger. The real moments on plutonium, and their order, may be quite different, or they may vanish.", "r²SCAN puts the filled 5f levels of plutonium too high and the empty ones too low, so the real gap may be much wider than r²SCAN's, as it was by 1.5 to 2 eV in our tests of three dioxides.", "With spin–orbit coupling a gap in r²SCAN is usually too narrow, so it needn't be nearer the real one than the gap without."], "caution": "Some of these results are doubtful; see the notes after them.", "values": {"magnetic_order": "ferromagnetic", "kind_of_order_is_decided_in_this_method": false, "net_moment_μB_per_formula_unit": 4.0, "magnetisation_T": 0.22, "site_moments_μB": {"Pu": 3.55}, "with_spin_orbit": {"sizes_of_spin_moments_μB": {"Pu": 3.38}, "net_spin_moment_μB_per_formula_unit": 3.85}, "without_it_on_the_same_k_points": {"sizes_of_spin_moments_μB": {"Pu": 3.55}, "net_spin_moment_μB_per_formula_unit": 4.0}, "list_of_orders": [{"order": "parallel spins", "energy_meV_per_magnetic_atom": 0}, {"order": "spins opposed in none of the Pu–Pu pairs at 5.90 Å, none at 5.94 Å and all at 6.94 Å", "energy_meV_per_magnetic_atom": 0.1}, {"order": "spins opposed in half of the Pu–Pu pairs at 5.90 Å, all at 5.94 Å and none at 6.94 Å", "energy_meV_per_magnetic_atom": 0.5}, {"order": "spins opposed in half of the Pu–Pu pairs at 5.90 Å, all at 5.94 Å and all at 6.94 Å", "energy_meV_per_magnetic_atom": 1.2}, {"order": "spins opposed in all of the Pu–Pu pairs at 5.90 Å, none at 5.94 Å and all at 6.94 Å", "energy_meV_per_magnetic_atom": 3.2}]}, "structure": {"cell": {"a": 10.208, "b": 5.937, "c": 6.942, "beta": 90.01}, "sites": [["K", "4i", 0.3334, 0, 0.8134], ["Pu", "2a", 0, 0, 0], ["As", "4i", 0.335, 0, 0.2954], ["O", "4i", 0.1841, 0, 0.1696], ["O", "8j", 0.0882, 0.2725, 0.8212]], "relaxed_in": "r²SCAN", "starting_structure": "a calculated one from the Alexandria database"}, "ground_state": {"method": "r²SCAN", "program": "dft", "energy_above_hull_meV_per_atom": 59}, "notes_on_the_results": {"notes": ["By their coarse meshes of k-points, the list's energies can be several meV off.", "The crystal's structure is within 0.1 Å of space group P-3m1.", "The magnetic order is undecided, since the lowest states are too close to rank with confidence. One of them has opposed spins and no net moment, and the values are for another.", "This is the lowest state found from seven collinear starts. The list's distances and energies, per Pu, are from rougher runs with fewer k-points, on the structure relaxed from parallel spins. The gap depends on the order: in r²SCAN and on the same k-points, another state, with opposed spins and no net moment, has a gap that is 0.12 eV wider. The list leaves out further states, from +1.4 up.", "A run with spin–orbit coupling can settle in several states, so it was started both afresh and from the saved density of a run without the coupling. The start from the density gives the values with the coupling, since it ended 36 meV per Pu atom below the fresh start, which had a gap of 1.15 eV. These starts can't rule out a still lower state. Each run that read the density was on the DFT code, and its time includes a repeat of the run that saved it."]}}